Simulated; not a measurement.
{"formula": "TaMn2", "space_group": "P6_3/mmc", "property": "a structure, formation energy and energy above competing phases from up to four learned potentials", "method": {"name": "a look by learned potentials, starting from the crystal as relaxed in r²SCAN", "program": "UPET 0.3.1; MACE 0.3.16; ASE 3.30", "run_in": "the learned potential PET-OMATPES", "as_run": ["Learned potentials relaxed the crystal again, with its symmetry kept, so the structure and all values here come from their relaxations and not from DFT's. They give no moments and no gap. This is PET-OMATPES's structure."], "in_general": "Up to four learned potentials, and not DFT, relax the crystal, its elements and its likeliest competing phases: PET-MAD 1.6 and PET-OMATPES, which learned r²SCAN, and PET-OMat and MACE-MPA-0, which learned PBE. The first that suits it gives the values. None has dispersion or tells magnetic orders apart. For nine in ten dense, nonmagnetic crystals, volume was within 1% of r²SCAN's, and energy above competing phases within 25 meV per atom. ASE relaxes each structure, and our own scripts compare their energies. A gas is taken as a solid, with a fixed correction to r²SCAN's gas in the potentials that learned that functional.", "caveats": ["In our tests against r²SCAN, PET-OMATPES's formation energies were typically 0.05 eV too low for each Mn (with a scatter of 0.07)."]}, "notes": ["potential | learned from | space group | volume (Å³ per atom) | formation energy (eV per atom) | height above the lowest mixture (meV per atom) | height above the formula's lowest other listed structure (meV per atom)", "In our tests against r²SCAN, PET-OMATPES's formation energies were typically 0.05 eV too low for each Mn (with a scatter of 0.07).", "Fixed settings of the potentials' relaxations of a crystal and its competing phases, unless a run says otherwise: BFGS moves the atoms and the cell together, in steps of up to 0.15 Å, until the forces are under 0.003 eV/Å or ten energies in a row lie within 0.04 meV per atom. It stops after 300 steps, or fewer in a cell of over 20 atoms, and has then settled only if its energy moved by under 2 meV per atom in the last fifth of those steps."], "structure": {"cell": {"a": 4.972, "c": 7.988}, "sites": [["Ta", "4f", "1/3", "2/3", 0.0683], ["Mn", "2a", 0, 0, 0], ["Mn", "6h", 0.8284, 0.6568, 0.25]], "relaxed_in": "r²SCAN", "starting_structure": "a calculated one from the Materials Project"}, "values": {"volume_in_a_learned_potential_at_its_own_relaxed_structure_in_Å³_per_atom": 13.52, "formation_energy_in_a_learned_potential_at_its_own_relaxed_structures_in_eV_per_atom": -0.14, "energy_above_competing_phases_in_a_learned_potential_at_its_own_relaxed_structures_in_meV_per_atom": -23}, "notes_on_the_results": {"notes": ["Learned potentials relaxed the crystal again, with its symmetry kept, so the structure and all values here come from their relaxations and not from DFT's. They give no moments and no gap. This is PET-OMATPES's structure.", "Relaxed TaMn₂: space group P6_3/mmc, 12 atoms in the primitive cell, 13.52 Å³ per atom, 11.91 g/cm³", "{\"group\": \"P6_3/mmc\", \"cell\": {\"a\": 4.882, \"c\": 7.859}, \"sites\": [[\"Ta\", \"4f\", \"1/3\", \"2/3\", 0.0641], [\"Mn\", \"2a\", 0, 0, 0], [\"Mn\", \"6h\", 0.8326, 0.6652, 0.25]]}", "Neighbours: Ta has 12 Mn (9 at 2.84 and 3 at 2.86 Å) and 4 Ta (1 at 2.92 and 3 at 2.99 Å). Mn1 has 6 Mn at 2.42 Å and 6 Ta at 2.86 Å [icosahedron]. Mn2 has 6 Mn (2 at 2.42, 2 at 2.43 and 2 at 2.45 Å) and 6 Ta at 2.84 Å [icosahedron].", "PET-OMATPES | r²SCAN | P6_3/mmc | 13.52 | −0.140 | −23 | −5", "PET-OMat | PBE | P6_3/mmc | 13.08 | −0.225 | −55 | −9", "MACE-MPA-0 | PBE | P6_3/mmc | 13.04 | −0.234 | −61 | −12", "Each potential's energies are on its own scale. It relaxed the elements too, and the listed phases that were likeliest to compete: one compound of another formula and 2 other structures of this formula. In PET-OMATPES the energy above these competing phases is −23 meV per atom, which is the height above the mixture.", "PET-MAD is left out, since it learned from calculations without spin. Given the above, the following numbers count as no result, and can be far off. PET-MAD gave a volume of 12.86 Å³ per atom, a formation energy of −0.257 eV per atom, a height of −52 meV per atom above the lowest mixture and a height of −2 meV per atom above the formula's lowest other listed structure.", "In each potential, the lowest mixture is 67% TaMn (structure by analogy, space group Pm-3m) and 33% elemental Mn (space group I-43m), by atoms. In PET-OMATPES, PET-OMat and MACE-MPA-0, the formula's lowest other listed structure is TaMn₂ (space group P6_3/mmc). In PET-MAD, it is TaMn₂ (structure by analogy, space group Fd-3m).", "Relaxing the crystal took 8 steps in PET-OMATPES (from PET-OMat's result), 11 steps in PET-OMat and 11 steps in MACE-MPA-0."]}, "run_times": {"this_calculation": ["The learned potentials MACE-MPA-0, PET-MAD, PET-OMat and PET-OMATPES, relaxation in each, 8 runs: from 11 s (1 atom) to 44 s (24 atoms) on 4 vCPUs, summing to 4.0 min."]}}